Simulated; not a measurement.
{"formula": "Ag2AuSnS4", "space_group": "I-42m", "property": "plasma frequency and Fermi velocity", "method": {"name": "r²SCAN", "program": "The DFT code and BoltzTraP2 26.3.1", "known_error": "In our tests on 28 metals, its plasma frequencies missed the measured ones by 13% in the median and were mostly too high, most of all in the magnets Fe and FeSn, at 1.7 and 2.6 times the measured."}, "notes": ["BoltzTraP2 interpolated the bands from 105 irreducible k-points. The sums over the Fermi surface are at 300 K, without spin–orbit coupling. The plasma frequency is Drude's, unscreened. All electrons are taken to have one mean free path λ, which isn't calculated. Correlations that make electrons heavier are left out."], "structure": {"cell": {"a": 5.736, "c": 11.495}, "sites": [["Ag", "4d", 0, 0.5, 0.25], ["Au", "2a", 0, 0, 0], ["Sn", "2b", 0, 0, 0.5], ["S", "8i", 0.2464, 0.2464, 0.3794]], "relaxed_in": "r²SCAN", "starting_structure": "a calculated one from the Alexandria database"}, "values": {"plasma_frequency_eV": 2.39, "rms_fermi_velocity_1e5_m_per_s": 2.64, "resistivity_times_mean_free_path_1e-16_ohm_m2": 25.4, "lowest_plasma_frequency_eV": 2.38, "highest_plasma_frequency_eV": 2.39, "resistivity_times_mean_free_path_along_best_axis_1e-16_ohm_m2": 24.0, "resistivity_times_mean_free_path_along_worst_axis_1e-16_ohm_m2": 28.9}, "ground_state": {"method": "r²SCAN", "program": "dft", "energy_above_hull_meV_per_atom": 102, "magnetic_order": "none"}, "notes_on_the_results": {"notes": ["The plasma frequency is 2.39 eV in the ab plane and 2.38 along c, with a root mean square of 2.39. On their own k-mesh, these sums have 0.74 states per eV and atom at the Fermi level.", "The resistivity times λ is 24.0 × 10⁻¹⁶ Ω m² in the ab plane and 28.9 along c, with a harmonic mean of 25.4."]}, "run_times": {"this_property": ["r²SCAN single point with band energies, 2 runs (8 atoms, 245 k-points): 27 s (bands at 46 k-points) and 43 s (bands at 105 k-points) on 4 vCPUs (Intel Xeon).", "r²SCAN single point with band energies (8 atoms, 245 k-points, bands at 320 k-points): 47 s on 16 vCPUs (Intel Xeon).", "BoltzTraP2, band interpolation and Boltzmann transport, 2 runs (8 atoms, 3 bands): 2 s (46 irreducible k-points) and 3 s (105 irreducible k-points) on 4 vCPUs (AMD EPYC).", "Together these used 18 vCPU-minutes."]}}